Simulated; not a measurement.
{"formula": "MgPd2Al5", "space_group": "Immm", "property": "relaxed structure and formation energy", "method": {"name": "r²SCAN", "program": "dft", "known_error": "On alloys and other crystals with few anions or none in our tests, it missed measured formation enthalpies by 0.05 eV per atom and volumes by 1.5% on average. Its competing phases and elements may have used any of our builds. Put on one zero, their energies agreed within 0.13 meV per atom in nine of ten, but about one magnetic run in fifty ended in another state."}, "notes": ["DFT took every step of the relaxation. No distortion of lower symmetry was looked for, except any that an order of spins or orbitals brings, so the crystal may be unstable against one.", "The hull is built from a list of measured and predicted phases of these elements, in the same method. Most of those were relaxed by a learned potential and then loosely by DFT, which in a few left the potential's cell as it was.", "In our tests the cohesive energies of 22 transition metals missed by 0.4 eV per atom on average, and a compound carries its elements' errors in proportion.", "The states at the Fermi level are averaged over about 0.1 eV.", "A label such as Al1 counts that element's sites, in the structure's order.", "The formation energy is relative to hcp Mg, fcc Pd (ferromagnetic in r²SCAN, unlike the real metal; the moments lower that metal by about 10 meV per Pd atom) and fcc Al.", "Our list of phases has no other structure of this formula, so none was compared."], "caution": "Some of these results are doubtful; see the notes after them.", "values": {"formation_energy_eV_per_atom": -0.459, "energy_above_hull_meV_per_atom": 71, "cohesive_energy_eV_per_atom": 3.94, "band_gap_eV": 0.0, "states_at_fermi_level_per_eV_per_atom": 0.36, "unenhanced_sommerfeld_coefficient_mJ_per_K2_per_mol_of_atoms": 0.86, "density_g_per_cm3": 4.52, "volume_Å3_per_atom": 17.1, "magnetic_order": "none", "dimensions_of_bonding": 3, "is_polar": false, "nearest_neighbours_Å": {"Pd–Al": 2.45, "Mg–Pd": 2.82}, "neighbours": {"Mg": "4 Pd at 2.82 Å and 12 Al (4 at 3.44 and 8 at 3.45 Å)", "Pd": "7 Al (1 at 2.45, 2 at 2.59 and 4 at 2.62 Å) and 2 Mg at 2.82 Å", "Al1": "2 Pd at 2.45 Å (180° apart) and 8 Al at 2.79 Å", "Al2": "3 Pd (1 at 2.59 and 2 at 2.62 Å), 6 Al at 2.76 to 2.93 Å and 3 Mg (1 at 3.44 and 2 at 3.45 Å)"}, "shortest_distances_of_other_pairs_Å": {"Mg–Mg": 3.82, "Pd–Pd": 3.82}, "lowest_mixture_of_other_formulas": [{"formula": "Pd2Al3", "space_group": "P-3m1", "share_of_atoms": 0.469, "formation_energy_eV_per_atom": -0.804, "structure_is_from": "the Materials Project"}, {"formula": "Mg2PdAl3", "space_group": "P6_3/mmc", "share_of_atoms": 0.375, "formation_energy_eV_per_atom": -0.408, "structure_is_from": "Alexandria"}, {"formula": "Al", "share_of_atoms": 0.156}], "energy_above_that_mixture_meV_per_atom": 71, "lower_form_from_a_second_start": {"space_group": "Immm", "cell": {"a": 3.177, "b": 8.251, "c": 9.892}, "sites": [["Mg", "2a", 0, 0, 0], ["Pd", "4j", 0.5, 0, 0.2437], ["Al", "2d", 0.5, 0, 0.5], ["Al", "8l", 0, 0.2136, 0.3598]]}}, "structure": {"cell": {"a": 3.815, "b": 7.935, "c": 9.038}, "sites": [["Mg", "2a", 0, 0, 0], ["Pd", "4j", 0.5, 0, 0.2291], ["Al", "2d", 0.5, 0, 0.5], ["Al", "8l", 0, 0.1846, 0.3444]], "relaxed_in": "r²SCAN", "before_relaxation": {"source": "a calculated one from the Alexandria database", "space_group": "Immm", "cell": {"a": 3.612, "b": 8.088, "c": 9.428}, "sites": [["Mg", "2a", 0, 0, 0], ["Pd", "4j", 0.5, 0, 0.2334], ["Al", "2d", 0.5, 0, 0.5], ["Al", "8l", 0, 0.1938, 0.3509]]}}, "notes_on_the_results": {"notes": ["Started from a learned potential's guess instead, DFT relaxes the crystal into another form, with space group Immm and 16.21 Å³ per atom, which is 8 meV per atom lower, and which the energy above the hull doesn't count.", "Neighbours in that form: Mg has 4 Pd at 2.89 Å, 8 Al at 3.17 Å and 2 Mg at 3.18 Å. Pd has 7 Al (1 at 2.54, 2 at 2.58 and 4 at 2.64 Å), 2 Mg at 2.89 Å and 2 Pd at 3.18 Å. Al1 has 2 Pd at 2.54 Å and 10 Al (8 at 2.75 and 2 at 3.18 Å) [distorted cuboctahedron]. Al2 has 3 Pd (1 at 2.58 and 2 at 2.64 Å), 7 Al (5 at 2.75 to 2.77 and 2 at 3.18 Å) and 2 Mg at 3.17 Å.", "The other values and the later notes are of the crystal, and not of that form.", "No moments survive from a start with parallel spins."]}, "run_times": {"relaxation_and_ground_state": ["The learned potential PET-MAD, first guess at the structure, which DFT may not use (8 atoms): 16 s on 4 vCPUs (AMD EPYC).", "r²SCAN single point, 8 runs (8 atoms): from 6 s (288 k-points, light settings) to 15 s (648 k-points) on 4 vCPUs (AMD EPYC), summing to 79 s.", "r²SCAN relaxation, 4 runs (8 atoms): from 9 s (320 k-points, 5 steps) to 11 s (288 k-points, 7 steps) on 16 vCPUs (AMD EPYC), summing to 39 s.", "r²SCAN relaxation (8 atoms, 135 k-points, 5 steps): 8 s on 4 vCPUs (AMD EPYC).", "r²SCAN single point with band energies (8 atoms, 375 k-points, bands at 300 k-points): 6 s on 16 vCPUs (AMD EPYC).", "Together these used 19 vCPU-minutes."]}}